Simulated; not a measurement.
{"material": "TiPtSi", "space_group": "Pnma (62)", "method": "Plane-wave PAW DFT in our DFT code, on a perfect, fully ordered crystal, which may really be disordered, or stable only at another pressure or temperature. The main method, r²SCAN, relaxed it at 0 K within its space group, and searched its primitive cell for a lower electronic or magnetic state. Its Fermi surface is in r²SCAN, PBEsol, LAK (the meta-GGA of Lebeda, Aschebrock and Kümmel), HSE06 and r²SCAN with spin–orbit coupling, all from that structure and any moments, with no further search. Spin–orbit coupling is left out unless it's named. The interpolated bands were cut into sheets at a row of energies, for a thermal mean at 295 K, and Chambers's formula was summed over the electrons' semiclassical orbits on them, without magnetic breakdown. Except in any section on phonons, the scattering isn't calculated. Every state is assumed to have either the same mean free path λ or the same relaxation time, whose size then cancels from the weak-field Hall coefficient.", "definitions": "The Hall tensor R is that of E = (R B) × J, and is negative for electrons. Its mean is a third of its trace. The Hall density is 1/|eR|, from that mean, and counts the carriers only for a single round pocket. ρλ is the resistivity times an equal path, and its mean is that of the mean conductivity. The Hall mobility is the size of the mean R over the mean resistivity, so in an anisotropic metal it mixes directions. It's left out where the anisotropy is extreme, or puts it above the mobility for every choice of axes. The ballistic conductance is per area of the named plane. x lies along a, y in the plane of a and b, and z at right angles to both.", "tests": "Our tests, as shares of a Hall tensor's largest component (or of 0.5e-10 m³/C, if that is more), for assumed scattering: in the main method, finer meshes and sheets moved about 4,000 metals' tensors at 0 K by a median 0.3%, about one in 100 by over 10%, and the worst by 56%. Our own sum over the triangles stands in for the orbits where the usual sheets failed, where ρλ differs over tenfold between directions, or where the tensors at 0 and 295 K lie very far apart. In PBEsol, VASP with BoltzTraP2 repeated 131 cells of up to 8 atoms within a median 2.5% for equal paths and 5% for equal times, though a tenth were over about 20% off, and the worst 73%. The finer settings moved the mean transverse magnetoresistance at 100 T nm by a median 0.3% of itself and up to 20%, where it's over 0.001%. HSE06's k-mesh is twice as coarse as the others', and neither it nor the phonons' meshes were tested.", "lab_check": "Our Hall coefficients missed their lab check, which was fixed beforehand for equal paths. In 15 nonmagnetic compounds at room temperature, two of them silicides and none an aluminide, the main method's differed from the measured ones by a median 59%, with one sign wrong, and 5 of 14 elements' signs were wrong too. For equal times the compounds' differed by 57%, with no sign wrong. With the phonons' own scattering they differed by 39%, with no sign wrong, in the 14 that gave a value. Most of the measurements are of films or were read off figures, and three doubtful ones were left out. Other studies of three of our worst misses, which we looked for only afterwards, differ from those used by up to tenfold and lie nearer to ours, so these figures may overstate our errors up to twofold.", "series": ["Crystals in Pnma with 4 Pt, 4 Si and 4 X in the primitive cell: Hall coefficients", "Crystals in Pnma with 4 Si, 4 Ti and 4 X in the primitive cell: Hall coefficients"], "doubts": ["Some of these results are doubtful; see the notes after them."], "with_the_phonons'_scattering": "Its phonons weren't calculated, so its stability is unchecked too.", "Hall_coefficient_at_295_K_for_assumed_scattering_1e-10_m3_C": {"r²SCAN": {"equal_mean_free_paths": {"field along a": 4.62, "field along b": 88.2, "field along c": 49.9, "mean": 47.6}, "equal_relaxation_times": {"field along a": -32.1, "field along b": 51.2, "field along c": 3.99, "mean": 7.72}}, "PBEsol": {"equal_mean_free_paths": {"field along a": 6.19, "field along b": 73.8, "field along c": 40.8, "mean": 40.2}, "equal_relaxation_times": {"field along a": -23.9, "field along b": 47.0, "field along c": 0.849, "mean": 7.97}}, "LAK": {"equal_mean_free_paths": {"field along a": 8.88, "field along b": 91.0, "field along c": 49.8, "mean": 49.9}, "equal_relaxation_times": {"field along a": -32.4, "field along b": 50.8, "field along c": -0.36, "mean": 6.02}}, "HSE06": {"equal_mean_free_paths": {"field along a": 15.2, "field along b": 136.0, "field along c": 67.7, "mean": 72.8}, "equal_relaxation_times": {"field along a": -37.1, "field along b": 56.7, "field along c": -11.5, "mean": 2.73}}, "r²SCAN with spin–orbit coupling": {"equal_mean_free_paths": {"field along a": 3.62, "field along b": 95.0, "field along c": 44.1, "mean": 47.6}, "equal_relaxation_times": {"field along a": -40.3, "field along b": 53.8, "field along c": -12.3, "mean": 0.393}}}, "its_mean_for_equal_paths": {"sign": "All 5 methods with a value have it positive, though they share that assumption.", "range_across_methods_1e-10_m3_C": 32.6, "as_percent_of_their_mean_size": 63.0}, "from_that_mean": {"r²SCAN": {"sign": "as of holes", "Hall_density_1e22_per_cm3": 0.131, "Hall_density_per_atom": 0.0193, "Hall_mobility_for_each_nm_of_path_cm2_V_s": 4.95}, "PBEsol": {"sign": "as of holes", "Hall_density_1e22_per_cm3": 0.155, "Hall_density_per_atom": 0.0229, "Hall_mobility_for_each_nm_of_path_cm2_V_s": 4.89}, "LAK": {"sign": "as of holes", "Hall_density_1e22_per_cm3": 0.125, "Hall_density_per_atom": 0.0184, "Hall_mobility_for_each_nm_of_path_cm2_V_s": 5.1}, "HSE06": {"sign": "as of holes", "Hall_density_1e22_per_cm3": 0.0857, "Hall_density_per_atom": 0.0126, "Hall_mobility_for_each_nm_of_path_cm2_V_s": 5.28}, "r²SCAN with spin–orbit coupling": {"sign": "as of holes", "Hall_density_1e22_per_cm3": 0.131, "Hall_density_per_atom": 0.0194, "Hall_mobility_for_each_nm_of_path_cm2_V_s": 4.36}}, "by_band_in_r²SCAN_for_equal_paths": {"about": "The bands near the Fermi level, upwards in energy, but for those with next to no part. Two that a screw axis sticks together on a face of the zone count as one.", "bands": [{"percent_of_the_conductivity": 54.9, "part_of_the_mean_Hall_coefficient_1e-10_m3_C": 98.2}, {"percent_of_the_conductivity": 45.1, "part_of_the_mean_Hall_coefficient_1e-10_m3_C": -50.6}]}, "magnetoresistance": {"about": "The rise of the resistivity in a field, in % and to no finer than 0.001, for equal paths. It depends only on the field times the path. A mean is over fields and currents along x, y and z. These values have no lab check.", "transverse_mean": {"r²SCAN": {"100 T nm": 4.2, "1000 T nm": 170.0}, "PBEsol": {"100 T nm": 3.7, "1000 T nm": 140.0}, "LAK": {"100 T nm": 4.2, "1000 T nm": 170.0}, "HSE06": {"100 T nm": 5.9, "1000 T nm": 250.0}, "r²SCAN with spin–orbit coupling": {"100 T nm": 4.3, "1000 T nm": 180.0}}, "longitudinal_mean": {"r²SCAN": {"100 T nm": 0.91, "1000 T nm": 18.0}, "PBEsol": {"100 T nm": 0.85, "1000 T nm": 16.0}, "LAK": {"100 T nm": 0.9, "1000 T nm": 18.0}, "HSE06": {"100 T nm": 1.2, "1000 T nm": 22.0}, "r²SCAN with spin–orbit coupling": {"100 T nm": 0.8, "1000 T nm": 13.0}}, "in_r²SCAN_at_100_T_nm": {"field along x": {"current along x": 1.4, "current along y": 4.9, "current along z": 6.7}, "field along y": {"current along x": 2.2, "current along y": 0.52, "current along z": 2.6}, "field along z": {"current along x": 4.9, "current along y": 3.7, "current along z": 0.81}}}, "Fermi_surface": {"r²SCAN": {"rho_lambda_1e-16_ohm_m2": {"along a": 131.0, "along b": 77.8, "along c": 93.1, "mean": 96.1}, "mean_speed_1e5_m_s": 2.41, "ballistic_conductance_1e15_S_m2": {"(001)": 0.0809, "(100)": 0.0646, "(010)": 0.0882, "(110)": 0.0839, "(101)": 0.0697, "(011)": 0.0868, "(111)": 0.083}}, "PBEsol": {"rho_lambda_1e-16_ohm_m2": {"along a": 109.0, "along b": 67.1, "along c": 80.4, "mean": 82.2}, "mean_speed_1e5_m_s": 2.26, "ballistic_conductance_1e15_S_m2": {"(001)": 0.0934, "(100)": 0.0754, "(010)": 0.102, "(110)": 0.0978, "(101)": 0.0818, "(011)": 0.101, "(111)": 0.097}}, "LAK": {"rho_lambda_1e-16_ohm_m2": {"along a": 134.0, "along b": 77.8, "along c": 96.7, "mean": 97.9}, "mean_speed_1e5_m_s": 2.47, "ballistic_conductance_1e15_S_m2": {"(001)": 0.0784, "(100)": 0.063, "(010)": 0.0874, "(110)": 0.0831, "(101)": 0.0677, "(011)": 0.0858, "(111)": 0.082}}, "HSE06": {"rho_lambda_1e-16_ohm_m2": {"along a": 209.0, "along b": 104.0, "along c": 136.0, "mean": 138.0}, "mean_speed_1e5_m_s": 3.02, "ballistic_conductance_1e15_S_m2": {"(001)": 0.0557, "(100)": 0.0428, "(010)": 0.0643, "(110)": 0.0598, "(101)": 0.0467, "(011)": 0.0628, "(111)": 0.059}}, "r²SCAN with spin–orbit coupling": {"rho_lambda_1e-16_ohm_m2": {"along a": 142.0, "along b": 88.7, "along c": 109.0, "mean": 109.0}, "mean_speed_1e5_m_s": 2.2, "ballistic_conductance_1e15_S_m2": {"(001)": 0.0699, "(100)": 0.0588, "(010)": 0.0775, "(110)": 0.0741, "(101)": 0.0615, "(011)": 0.0762, "(111)": 0.073}}}, "at_0_K": {"Hall_coefficient_1e-10_m3_C": {"r²SCAN": {"equal_mean_free_paths": {"field along a": 38.5, "field along b": 120.0, "field along c": 87.6, "mean": 82.0}, "equal_relaxation_times": {"field along a": -6.51, "field along b": 70.2, "field along c": 28.6, "mean": 30.8}}, "PBEsol": {"equal_mean_free_paths": {"field along a": 35.3, "field along b": 101.0, "field along c": 72.1, "mean": 69.4}, "equal_relaxation_times": {"field along a": -0.294, "field along b": 66.9, "field along c": 21.1, "mean": 29.2}}, "LAK": {"equal_mean_free_paths": {"field along a": 43.6, "field along b": 125.0, "field along c": 88.6, "mean": 85.8}, "equal_relaxation_times": {"field along a": -9.2, "field along b": 69.7, "field along c": 23.7, "mean": 28.1}}, "HSE06": {"equal_mean_free_paths": {"field along a": 52.5, "field along b": 207.0, "field along c": 132.0, "mean": 131.0}, "equal_relaxation_times": {"field along a": -22.0, "field along b": 69.2, "field along c": 20.2, "mean": 22.5}}, "r²SCAN with spin–orbit coupling": {"equal_mean_free_paths": {"field along a": 38.1, "field along b": 147.0, "field along c": 95.7, "mean": 93.6}, "equal_relaxation_times": {"field along a": -33.0, "field along b": 80.2, "field along c": 16.4, "mean": 21.2}}}, "largest_change_of_a_component_with_finer_meshes_and_sheets_in_r²SCAN": {"equal_mean_free_paths": {"1e-10_m3_C": 0.31, "percent_of_the_largest_component": 0.3}, "equal_relaxation_times": {"1e-10_m3_C": 0.2, "percent_of_the_largest_component": 0.3}}}, "copper_calculated_likewise": {"Hall_coefficient_at_295_K_1e-10_m3_C": {"with_the_phonons'_scattering": {"r²SCAN": -0.399, "PBEsol": -0.389, "RPBE": -0.477}, "equal_mean_free_paths": {"r²SCAN": -0.357, "PBEsol": -0.358, "LAK": -0.35, "HSE06": -0.375}, "equal_relaxation_times": {"r²SCAN": -0.452, "PBEsol": -0.453, "LAK": -0.444, "HSE06": -0.472}}, "transverse_magnetoresistance_at_100_T_nm_percent": {"r²SCAN": 0.027, "PBEsol": 0.027, "LAK": 0.027, "HSE06": 0.028}}, "structure_in_r²SCAN": {"conventional_cell": {"lengths_A": [6.3523, 3.7921, 7.3475], "angles_deg": [90.0, 90.0, 90.0]}, "primitive_vectors_A": [[6.3523, 0.0, 0.0], [0.0, 3.7921, 0.0], [0.0, 0.0, 7.3475]], "fractional_sites": [["Ti", 0.0268, 0.25, 0.1739], ["Ti", 0.4732, 0.75, 0.6739], ["Ti", 0.9732, 0.75, 0.8261], ["Ti", 0.5268, 0.25, 0.3261], ["Pt", 0.1479, 0.25, 0.5657], ["Pt", 0.3521, 0.75, 0.0657], ["Pt", 0.8521, 0.75, 0.4343], ["Pt", 0.6479, 0.25, 0.9343], ["Si", 0.258, 0.25, 0.8762], ["Si", 0.242, 0.75, 0.3762], ["Si", 0.742, 0.75, 0.1238], ["Si", 0.758, 0.25, 0.6238]]}, "notes_on_the_results": {"doubts": ["For a field along at least one axis, the Hall coefficient's sign depends on the scattering."]}, "run_times": ["r²SCAN relaxation of the crystal, with a search for lower electronic states, in our DFT code (12 atoms): 185 s on 32 vCPUs (AMD EPYC).", "r²SCAN Fermi sheets at 295 K, with their orbits in a magnetic field, in our DFT code (12 atoms): 345 s on 16 vCPUs (Intel Xeon).", "r²SCAN Fermi sheets at 0 K, with their orbits in a magnetic field, in our DFT code, 2 runs (12 atoms): 30 to 99 s each on 16 vCPUs (AMD EPYC, Intel Xeon).", "PBEsol Fermi sheets at 295 K, with their orbits in a magnetic field, in our DFT code (12 atoms): 237 s on 16 vCPUs (Intel Xeon).", "PBEsol Fermi sheets at 0 K, with their orbits in a magnetic field, in our DFT code (12 atoms): 19 s on 16 vCPUs (AMD EPYC).", "LAK Fermi sheets at 295 K, with their orbits in a magnetic field, in our DFT code (12 atoms): 253 s on 16 vCPUs (AMD EPYC 9755).", "LAK Fermi sheets at 0 K, with their orbits in a magnetic field, in our DFT code (12 atoms): 26 s on 16 vCPUs (AMD EPYC).", "HSE06 Fermi sheets at 295 K, with their orbits in a magnetic field, in our DFT code (12 atoms): 185 s on 16 vCPUs (Intel Xeon).", "HSE06 Fermi sheets at 0 K, with their orbits in a magnetic field, in our DFT code (12 atoms): 90 s on 16 vCPUs (Intel Xeon).", "r²SCAN with spin–orbit coupling Fermi sheets at 295 K, with their orbits in a magnetic field, in our DFT code (12 atoms): 332 s on 16 vCPUs (Intel Xeon).", "r²SCAN with spin–orbit coupling Fermi sheets at 0 K, with their orbits in a magnetic field, in our DFT code (12 atoms): 213 s on 16 vCPUs (Intel Xeon)."]}